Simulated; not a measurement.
{"title": "Infrared bands before and after a step. Dissociative adsorption, on bare α-Al₂O₃(0001): SiMe₂(NMe₂)₂ dissociates at its bond to NMe₂", "sort": "dissociative adsorption", "process": "Steps of this sort occur in an inhibitor's adsorption for area-selective deposition. These molecules and this surface are one of many combinations that were calculated for comparison, and need not be a working process.", "equation": "SiMe₂(NMe₂)₂ → SiMe₂(NMe₂)* + NMe₂*", "notation": "A star marks what is bound to the surface. Me is methyl and NMe₂ is dimethylamido.", "surface": "bare α-Al₂O₃(0001)", "molecules": ["SiMe₂(NMe₂)₂, bis(dimethylamino)dimethylsilane"], "series": [{"series": "on several surfaces: SiMe₂(NMe₂)₂ dissociates at its bond to NMe₂", "what_changes": "the surface", "here": "bare α-Al₂O₃(0001)"}, {"series": "on bare α-Al₂O₃(0001): a precursor of Si dissociates at its bond to NMe₂", "what_changes": "the rest of the precursor", "here": "SiMe₂(NMe₂)₂"}], "method": {"structures": "The slab was cut from the bulk crystal, with 4 Al–O₃–Al layers, of which the lowest is held. Its back is bare and relaxed. The cell has r²SCAN+rVV10's own lattice constants. A learned potential (or in a few steps a rule) proposed the step's product, and r²SCAN+rVV10 in our DFT code relaxed it and the surface before the step. Lower forms may exist. The periodic cell is 12.58 by 12.58 Å at 120°, with about 10 Å of vacuum along z. For this record each method relaxed all but the 35 held atoms again, in that same cell, by our quasi-Newton optimiser on VASP's forces, to 0.015 eV/Å unless a doubt says otherwise.", "dft": "Plane-wave PAW DFT in VASP 6.6.1, with a cutoff of 520 eV, the Γ point alone, Gaussian smearing of 0.01 eV, a dipole correction, and no spin unless a note says so. A value is r²SCAN+rVV10's unless it names another method.", "vibrations": "Each method's force constants are from central differences of its forces, at ±0.03 Å, or ±0.015 Å for an H on C, N, O, F or another H. Only the atoms whose positions are listed move: the added and the reacting groups, some other groups whose bond to H the step stretches, shortens or turns, and some of the atoms that hold them. The others are held in place, and atoms that a translation of the slab relates share their constants.", "bands": "A band gathers nearby modes with one assignment, and gives their summed intensity and their mean wavenumber, weighted by the intensities of r²SCAN+rVV10's modes. Another method's modes, and those with every moving H replaced by D, are matched by overlap, and left out where that is poor. Modes under 300 cm⁻¹ aren't given, nor the slab's own, nor most that are dark because like groups move out of phase. A band's coupling is the kinetic energy that the held neighbours would have as free masses, as a share of its own. It's stated from 4%, where the band is less sure, and the band is left out from 8%, or from 30% for a ligand's own motion. Some that are given still lie among the slab's own phonons, and would mix with them.", "assignments": "Our code makes the assignments, by each bond's share of the potential energy and the bends' kinetic energies. Shares are rough for bends, and for bonds in a ring or a bridge, so a name with a share under half is unsure too. “On” lists a group's bonded neighbours, and a dash says nothing of a bond's order. Symmetric and antisymmetric compare a bridge's bonds to like atoms, and otherwise the like bonds of the atom that is named first. A skeletal bend changes the directions of the named atom's bonds to heavy atoms. Its share is scaled down above 1100 cm⁻¹, where such motion is mostly recoil. A force constant is the Cartesian one between the bond's two atoms, along the bond, and not a valence one.", "intensities": "An intensity is the usual double-harmonic one, per mole of cells, for only the named directions of the field. The normal one is from the slope of the whole cell's dipole, so it includes the slab's screening, and is that for a field in the vacuum. The in-plane one sums both directions, from PBEsol's Born charges by perturbation theory, with no dipole correction. These are rough on so few k-points, and what their sum misses zero by is taken off the slab's own heavy atoms. ", "anharmonicity": "“With anharmonicity” is an estimate for stretches of H, which takes each bond as a Morse oscillator whose exponent is from DFT's forces at ±0.06 Å, with one exponent for all of a carbon's H. It's rough for hydrogen-bonded groups."}, "known_errors": ["Against 27 measured bands of groups on oxides and nitrides, mostly as powders or films, r²SCAN+rVV10's wavenumbers (with anharmonicity for stretches of H, and otherwise harmonic) are a median 1.5% off, or 27 cm⁻¹, with 11 too high. 25 are within 6%, and the worst is 9% off. Of 24 differences of 20 cm⁻¹ or more between like bands, 19 have the right sign, and their median error is 60%. 2 more measured bands couldn't be matched with a calculated one. 1 hadn't finished, and couldn't turn the verdict. That missed our marks, which were a median of 2.5%, nine in ten within 6%, four signs in five, and differences to 50%.", "Intensities weren't checked on surfaces. In 21 measured bands of 8 small gases, r²SCAN+rVV10's are a median 18% off, and lie between 0.7 and 1.6 times the measured ones, which are themselves unsure by 10 to 20%.", "On 10 structures, letting one more shell of atoms move moved the bands above 1200 cm⁻¹ by a median of under 0.1% (at most 0.9%), and moved or split the lower ones by a median 0.7% (at most 7.4%). The former's intensities of over 10 km/mol changed by a median of under 1% (at most 87%).", "On 10 structures, a cutoff of 800 eV with finer grids (or on a metal a finer k-mesh and semicore shells) moved the bands above 1200 cm⁻¹ by a median 0.4% (at most 0.9%), and moved or split the lower ones by a median 0.2% (at most 2.1%). The former's intensities of over 10 km/mol changed by a median 3% (at most 25%).", "Wavenumbers are unscaled, and are for this one structure at rest, with its periodic images moving in phase. Overtones, Fermi resonances, line widths, temperature, other conformers and sites, and coupling to groups that are held are all left out."], "doubts": ["Some of these results are doubtful; see the notes after them."], "after_the_step": {"moving_atoms": "Al₅SiC₆H₁₈N₂O", "modes_given": "56 of 99", "bands": [{"assignment": "antisymmetric C–H stretch of CH₃ on N", "at": "C150 C152", "share_percent": 76, "mixed_with": "antisymmetric C–H stretch of CH₃ on Si (24%)", "modes": 2, "harmonic_per_cm": {"r²SCAN+rVV10": 3129, "rev-vdW-DF2": 3046, "PBEsol": 3041}, "range_per_cm": [3120, 3130], "with_anharmonicity_per_cm": 2999, "harmonic_with_D_per_cm": 2320, "normal_intensity_km_per_mol": {"r²SCAN+rVV10": 0.1, "rev-vdW-DF2": 0.6, "PBEsol": 0.2}, "in_plane_intensity_km_per_mol": {"PBEsol": 29}, "bond_Å": {"r²SCAN+rVV10": 1.091, "rev-vdW-DF2": 1.099, "PBEsol": 1.102}, "force_constant_eV_per_Å2": 30.7}, {"assignment": "antisymmetric C–H stretch of CH₃ on Si", "at": "C142 C146", "mixed_with": "antisymmetric C–H stretch of CH₃ on N (13%)", "modes": 4, "harmonic_per_cm": {"r²SCAN+rVV10": 3087, "rev-vdW-DF2": 3001, "PBEsol": 3002}, "range_per_cm": [3077, 3127], "by_field_per_cm": {"normal": 3105, "in_plane": 3086}, "with_anharmonicity_per_cm": 2959, "harmonic_with_D_per_cm": 2282, "normal_intensity_km_per_mol": {"r²SCAN+rVV10": 11, "rev-vdW-DF2": 13, "PBEsol": 6.7}, "in_plane_intensity_km_per_mol": {"PBEsol": 110}, "bond_Å": {"r²SCAN+rVV10": 1.094, "rev-vdW-DF2": 1.103, "PBEsol": 1.104}, "force_constant_eV_per_Å2": 30.0}, {"assignment": "antisymmetric C–H stretch of CH₃ on N", "at": "C150 C152", "modes": 2, "harmonic_per_cm": {"r²SCAN+rVV10": 3074, "rev-vdW-DF2": 2990, "PBEsol": 3010}, "with_anharmonicity_per_cm": 2944, "harmonic_with_D_per_cm": 2280, "normal_intensity_km_per_mol": {"r²SCAN+rVV10": 7.8, "rev-vdW-DF2": 4.4, "PBEsol": 5.7}, "in_plane_intensity_km_per_mol": {"PBEsol": 29}, "bond_Å": {"r²SCAN+rVV10": 1.095, "rev-vdW-DF2": 1.103, "PBEsol": 1.104}, "force_constant_eV_per_Å2": 29.5}, {"assignment": "C–H stretch of CH₃ on N", "at": "C159 C161", "modes": 2, "harmonic_per_cm": {"r²SCAN+rVV10": 3049, "rev-vdW-DF2": 2972, "PBEsol": 2994}, "range_per_cm": [3046, 3052], "with_anharmonicity_per_cm": 2920, "harmonic_with_D_per_cm": 2252, "normal_intensity_km_per_mol": {"r²SCAN+rVV10": 9.6, "rev-vdW-DF2": 6.9, "PBEsol": 6.0}, "in_plane_intensity_km_per_mol": {"PBEsol": 28}, "bond_Å": {"r²SCAN+rVV10": 1.096, "rev-vdW-DF2": 1.104, "PBEsol": 1.105}, "force_constant_eV_per_Å2": 28.9}, {"assignment": "symmetric C–H stretch of CH₃ on N", "at": "C150 C152", "modes": 2, "harmonic_per_cm": {"r²SCAN+rVV10": 3003, "rev-vdW-DF2": 2929, "PBEsol": 2938}, "with_anharmonicity_per_cm": 2873, "harmonic_with_D_per_cm": 2155, "normal_intensity_km_per_mol": {"r²SCAN+rVV10": 22, "rev-vdW-DF2": 18, "PBEsol": 19}, "in_plane_intensity_km_per_mol": {"PBEsol": 19}, "bond_Å": {"r²SCAN+rVV10": 1.094, "rev-vdW-DF2": 1.103, "PBEsol": 1.104}, "force_constant_eV_per_Å2": 29.7}, {"assignment": "symmetric C–H stretch of CH₃ on Si", "at": "C142 C146", "modes": 2, "harmonic_per_cm": {"r²SCAN+rVV10": 2989, "rev-vdW-DF2": 2908, "PBEsol": 2885}, "range_per_cm": [2986, 3014], "by_field_per_cm": {"normal": 3008, "in_plane": 2987}, "with_anharmonicity_per_cm": 2861, "harmonic_with_D_per_cm": 2147, "normal_intensity_km_per_mol": {"r²SCAN+rVV10": 11, "rev-vdW-DF2": 12, "PBEsol": 12}, "in_plane_intensity_km_per_mol": {"PBEsol": 270}, "bond_Å": {"r²SCAN+rVV10": 1.095, "rev-vdW-DF2": 1.103, "PBEsol": 1.105}, "force_constant_eV_per_Å2": 29.9}, {"assignment": "C–H stretch of CH₃ on N", "at": "C159 C161", "modes": 4, "harmonic_per_cm": {"r²SCAN+rVV10": 2881, "rev-vdW-DF2": 2796, "PBEsol": 2829}, "range_per_cm": [2868, 2913], "by_field_per_cm": {"normal": 2900, "in_plane": 2876}, "with_anharmonicity_per_cm": 2752, "harmonic_with_D_per_cm": 2100, "normal_intensity_km_per_mol": {"r²SCAN+rVV10": 120, "rev-vdW-DF2": 120, "PBEsol": 110}, "in_plane_intensity_km_per_mol": {"PBEsol": 560}, "bond_Å": {"r²SCAN+rVV10": 1.107, "rev-vdW-DF2": 1.116, "PBEsol": 1.116}, "force_constant_eV_per_Å2": 25.7}, {"assignment": "antisymmetric deformation of CH₃ on N", "at": "C150 C152 C159 C161", "mixed_with": "umbrella of CH₃ on N (11%)", "modes": 8, "harmonic_per_cm": {"r²SCAN+rVV10": 1488, "rev-vdW-DF2": 1446, "PBEsol": 1425}, "range_per_cm": [1449, 1505], "by_field_per_cm": {"normal": 1494, "in_plane": 1487}, "harmonic_with_D_per_cm": 1073, "normal_intensity_km_per_mol": {"r²SCAN+rVV10": 24, "rev-vdW-DF2": 21, "PBEsol": 24}, "in_plane_intensity_km_per_mol": {"PBEsol": 88}}, {"assignment": "antisymmetric deformation of CH₃ on Si", "at": "C142 C146", "share_percent": 63, "mixed_with": "umbrella of CH₃ on N (21%); antisymmetric deformation of CH₃ on N (15%)", "modes": 5, "harmonic_per_cm": {"r²SCAN+rVV10": 1449, "rev-vdW-DF2": 1407, "PBEsol": 1383}, "range_per_cm": [1424, 1458], "harmonic_with_D_per_cm": 1057, "normal_intensity_km_per_mol": {"r²SCAN+rVV10": 1.9, "rev-vdW-DF2": 2.5, "PBEsol": 5.3}, "in_plane_intensity_km_per_mol": {"PBEsol": 24}}, {"assignment": "umbrella of CH₃ on N", "at": "C150 C152 C159 C161", "share_percent": 76, "modes": 3, "harmonic_per_cm": {"r²SCAN+rVV10": 1427, "rev-vdW-DF2": 1389, "PBEsol": 1367}, "range_per_cm": [1418, 1453], "harmonic_with_D_per_cm": 1071, "normal_intensity_km_per_mol": {"r²SCAN+rVV10": 0.5, "rev-vdW-DF2": 0.6, "PBEsol": 0.8}, "in_plane_intensity_km_per_mol": {"PBEsol": 11}}, {"assignment": "rock of CH₃ on N", "at": "C159 C161", "share_percent": 64, "mixed_with": "antisymmetric deformation of CH₃ on N (17%)", "modes": 1, "harmonic_per_cm": {"r²SCAN+rVV10": 1283, "rev-vdW-DF2": 1244, "PBEsol": 1238}, "normal_intensity_km_per_mol": {"r²SCAN+rVV10": 23, "rev-vdW-DF2": 24, "PBEsol": 13}, "in_plane_intensity_km_per_mol": {"PBEsol": 5.9}}, {"assignment": "umbrella of CH₃ on Si", "at": "C142 C146", "modes": 2, "harmonic_per_cm": {"r²SCAN+rVV10": 1282, "rev-vdW-DF2": 1249, "PBEsol": 1223}, "range_per_cm": [1273, 1298], "by_field_per_cm": {"normal": 1291, "in_plane": 1280}, "harmonic_with_D_per_cm": 1013, "normal_intensity_km_per_mol": {"r²SCAN+rVV10": 13, "rev-vdW-DF2": 10, "PBEsol": 26}, "in_plane_intensity_km_per_mol": {"PBEsol": 61}}, {"assignment": "rock of CH₃ on N", "at": "C150 C152", "share_percent": 68, "modes": 1, "harmonic_per_cm": {"r²SCAN+rVV10": 1243, "rev-vdW-DF2": 1205, "PBEsol": 1194}, "normal_intensity_km_per_mol": {"r²SCAN+rVV10": 1.7, "rev-vdW-DF2": 1.6, "PBEsol": 1.8}, "in_plane_intensity_km_per_mol": {"PBEsol": 9.2}}, {"assignment": "rock of CH₃ on N", "at": "C150 C152", "modes": 1, "harmonic_per_cm": {"r²SCAN+rVV10": 1195, "rev-vdW-DF2": 1160, "PBEsol": 1147}, "harmonic_with_D_per_cm": 981, "normal_intensity_km_per_mol": {"r²SCAN+rVV10": 1.7, "rev-vdW-DF2": 1.7, "PBEsol": 1.0}, "in_plane_intensity_km_per_mol": {"PBEsol": 2.3}}, {"assignment": "antisymmetric N–C stretch of CH₃ on N", "at": "C159 C161", "modes": 1, "harmonic_per_cm": {"r²SCAN+rVV10": 1190, "rev-vdW-DF2": 1165, "PBEsol": 1192}, "harmonic_with_D_per_cm": 1183, "normal_intensity_km_per_mol": {"r²SCAN+rVV10": 0.0, "rev-vdW-DF2": 0.0, "PBEsol": 0.1}, "in_plane_intensity_km_per_mol": {"PBEsol": 100}, "bond_Å": {"r²SCAN+rVV10": 1.443, "rev-vdW-DF2": 1.447, "PBEsol": 1.441}, "force_constant_eV_per_Å2": 21.2}, {"assignment": "rock of CH₃ on N", "at": "C150 C152 C159 C161", "share_percent": 79, "modes": 5, "harmonic_per_cm": {"r²SCAN+rVV10": 1122, "rev-vdW-DF2": 1092, "PBEsol": 1087}, "range_per_cm": [1089, 1155], "harmonic_with_D_per_cm": 886, "normal_intensity_km_per_mol": {"r²SCAN+rVV10": 2.6, "rev-vdW-DF2": 2.5, "PBEsol": 1.5}, "in_plane_intensity_km_per_mol": {"PBEsol": 77}}, {"assignment": "antisymmetric N–C stretch of CH₃ on N", "at": "C150 C152", "share_percent": 67, "modes": 1, "harmonic_per_cm": {"r²SCAN+rVV10": 1035, "rev-vdW-DF2": 1008, "PBEsol": 1017}, "normal_intensity_km_per_mol": {"r²SCAN+rVV10": 0.0, "rev-vdW-DF2": 0.0, "PBEsol": 0.0}, "in_plane_intensity_km_per_mol": {"PBEsol": 21}, "bond_Å": {"r²SCAN+rVV10": 1.492, "rev-vdW-DF2": 1.496, "PBEsol": 1.485}, "force_constant_eV_per_Å2": 16.2}, {"assignment": "symmetric N–C stretch of CH₃ on N", "at": "C159 C161", "share_percent": 68, "mixed_with": "rock of CH₃ on N (17%)", "modes": 1, "harmonic_per_cm": {"r²SCAN+rVV10": 1001, "rev-vdW-DF2": 973, "PBEsol": 989}, "normal_intensity_km_per_mol": {"r²SCAN+rVV10": 51, "rev-vdW-DF2": 45, "PBEsol": 46}, "in_plane_intensity_km_per_mol": {"PBEsol": 18}, "bond_Å": {"r²SCAN+rVV10": 1.443, "rev-vdW-DF2": 1.447, "PBEsol": 1.441}, "force_constant_eV_per_Å2": 21.2}, {"assignment": "symmetric N–C stretch of CH₃ on N", "at": "C150 C152", "share_percent": 79, "modes": 1, "harmonic_per_cm": {"r²SCAN+rVV10": 912, "rev-vdW-DF2": 887, "PBEsol": 909}, "harmonic_with_D_per_cm": 806, "normal_intensity_km_per_mol": {"r²SCAN+rVV10": 28, "rev-vdW-DF2": 26, "PBEsol": 24}, "in_plane_intensity_km_per_mol": {"PBEsol": 7.0}, "bond_Å": {"r²SCAN+rVV10": 1.492, "rev-vdW-DF2": 1.496, "PBEsol": 1.485}, "force_constant_eV_per_Å2": 16.2}, {"assignment": "rock of CH₃ on Si", "at": "C142 C146", "share_percent": 76, "modes": 2, "harmonic_per_cm": {"r²SCAN+rVV10": 866, "rev-vdW-DF2": 846, "PBEsol": 834}, "range_per_cm": [860, 874], "by_field_per_cm": {"normal": 860, "in_plane": 868}, "normal_intensity_km_per_mol": {"r²SCAN+rVV10": 75, "rev-vdW-DF2": 57, "PBEsol": 77}, "in_plane_intensity_km_per_mol": {"PBEsol": 160}}, {"assignment": "antisymmetric Si–C stretch of CH₃ on Si", "at": "C146", "share_percent": 44, "mixed_with": "rock of CH₃ on Si (30%); skeletal bend at Si on two C, N and O (16%)", "modes": 1, "harmonic_per_cm": {"r²SCAN+rVV10": 829, "rev-vdW-DF2": 808, "PBEsol": 808}, "harmonic_with_D_per_cm": 744, "normal_intensity_km_per_mol": {"r²SCAN+rVV10": 4.3, "rev-vdW-DF2": 4.9, "PBEsol": 0.5}, "in_plane_intensity_km_per_mol": {"PBEsol": 240}, "bond_Å": {"r²SCAN+rVV10": 1.839, "rev-vdW-DF2": 1.851, "PBEsol": 1.842}, "force_constant_eV_per_Å2": 16.1}, {"assignment": "Si–O stretch of O on three Al and Si", "at": "O125", "share_percent": 41, "mixed_with": "symmetric Al–O stretch of O on three Al and Si (31%)", "modes": 1, "harmonic_per_cm": {"r²SCAN+rVV10": 791, "rev-vdW-DF2": 761, "PBEsol": 758}, "normal_intensity_km_per_mol": {"r²SCAN+rVV10": 85, "rev-vdW-DF2": 91, "PBEsol": 79}, "in_plane_intensity_km_per_mol": {"PBEsol": 29}, "bond_Å": {"r²SCAN+rVV10": 1.703, "rev-vdW-DF2": 1.718, "PBEsol": 1.72}, "force_constant_eV_per_Å2": 15.1}, {"assignment": "rock of CH₃ on Si", "at": "C142 C146", "modes": 1, "harmonic_per_cm": {"r²SCAN+rVV10": 771, "rev-vdW-DF2": 755, "PBEsol": 737}, "normal_intensity_km_per_mol": {"r²SCAN+rVV10": 0.5, "rev-vdW-DF2": 0.9, "PBEsol": 0.4}, "in_plane_intensity_km_per_mol": {"PBEsol": 15}}, {"assignment": "symmetric Si–C stretch of CH₃ on Si", "at": "C142 C146", "share_percent": 61, "modes": 1, "harmonic_per_cm": {"r²SCAN+rVV10": 707, "rev-vdW-DF2": 687, "PBEsol": 691}, "normal_intensity_km_per_mol": {"r²SCAN+rVV10": 6.4, "rev-vdW-DF2": 4.1, "PBEsol": 12}, "in_plane_intensity_km_per_mol": {"PBEsol": 190}, "bond_Å": {"r²SCAN+rVV10": 1.843, "rev-vdW-DF2": 1.854, "PBEsol": 1.845}, "force_constant_eV_per_Å2": 15.9}, {"assignment": "antisymmetric Si–C stretch of CH₃ on Si", "at": "C142", "share_percent": 46, "mixed_with": "rock of CH₃ on Si (38%)", "modes": 1, "harmonic_per_cm": {"r²SCAN+rVV10": 698, "rev-vdW-DF2": 681, "PBEsol": 680}, "normal_intensity_km_per_mol": {"r²SCAN+rVV10": 1.0, "rev-vdW-DF2": 5.9, "PBEsol": 0.0}, "in_plane_intensity_km_per_mol": {"PBEsol": 4.8}, "bond_Å": {"r²SCAN+rVV10": 1.852, "rev-vdW-DF2": 1.864, "PBEsol": 1.854}, "force_constant_eV_per_Å2": 15.4}, {"assignment": "Al–N stretch of N on Al and two C", "at": "N160", "share_percent": 56, "mixed_with": "motion of the slab's own bonds (22%); symmetric N–C stretch of CH₃ on N (18%)", "coupling_percent": 6, "modes": 1, "harmonic_per_cm": {"r²SCAN+rVV10": 653, "rev-vdW-DF2": 636, "PBEsol": 636}, "harmonic_with_D_per_cm": 619, "normal_intensity_km_per_mol": {"r²SCAN+rVV10": 39, "rev-vdW-DF2": 34, "PBEsol": 36}, "in_plane_intensity_km_per_mol": {"PBEsol": 30}, "bond_Å": {"r²SCAN+rVV10": 1.82, "rev-vdW-DF2": 1.834, "PBEsol": 1.829}, "force_constant_eV_per_Å2": 15.9}], "strongest_left_out_for_their_coupling": ["antisymmetric Al–O stretch of O on three Al and Si", "Al–O stretch of O on three Al and Si", "Si–N stretch of N on Al, two C and Si", "torsion of CH₃ on Si", "torsion of CH₃ on N"], "agreement": "rev-vdW-DF2's wavenumbers lie a mean 2.7% below r²SCAN+rVV10's, and it agrees on the order of 73 of 73 pairs of bands 20 to 200 cm⁻¹ apart. PBEsol's wavenumbers lie a mean 2.9% below r²SCAN+rVV10's, and it agrees on the order of 73 of 73 pairs of bands 20 to 200 cm⁻¹ apart.", "positions_Å": "Al104 10.87 2.17 10.16; Al111 8.02 1.60 10.47; O125 9.48 1.11 11.62; Al134 13.49 2.62 11.99; Al138 9.87 -0.53 10.83; Al139 8.98 4.09 11.83; Si141 9.38 1.43 13.29; C142 7.92 0.56 14.04; H143 7.88 -0.45 13.62; H144 8.07 0.50 15.12; H145 6.95 1.04 13.86; C146 10.90 0.84 14.12; H147 11.12 -0.16 13.74; H148 10.71 0.76 15.20; H149 11.77 1.47 13.96; C150 10.33 3.84 14.32; N151 9.15 3.27 13.60; C152 7.91 3.59 14.37; H153 10.39 3.46 15.34; H154 11.25 3.60 13.79; H155 10.22 4.93 14.36; H156 7.89 3.08 15.34; H157 7.03 3.31 13.78; H158 7.89 4.67 14.54; C159 14.24 1.66 14.53; N160 13.61 2.74 13.80; C161 13.79 4.00 14.47; H162 14.15 0.72 13.99; H163 13.79 1.52 15.53; H164 15.32 1.84 14.70; H165 13.39 4.82 13.86; H166 14.85 4.23 14.68; H167 13.27 4.02 15.46"}, "difference_spectrum": {"about": "r²SCAN+rVV10's harmonic spectrum of the moving groups alone, after the step less before, for a field along the normal, with Gaussian lines 20 cm⁻¹ wide at half height. These are its largest peaks above 960 cm⁻¹ that come from the bands given, each as the km/mol of one line of the same height. A band that only shifts makes a loss beside a gain, though one of the two can be too low or too weak to be listed. Gases aren't included. Nor are any groups that were held, whose intensities can change by as much or more, as an adsorbate screens or turns them.", "peaks": [{"per_cm": 3127, "gain": 4.6, "mostly": "antisymmetric C–H stretch of CH₃ on Si"}, {"per_cm": 3075, "gain": 10, "mostly": "antisymmetric C–H stretch of CH₃ on N"}, {"per_cm": 3050, "gain": 9.2, "mostly": "C–H stretch of CH₃ on N"}, {"per_cm": 3006, "gain": 26, "mostly": "symmetric C–H stretch of CH₃ on N"}, {"per_cm": 2899, "gain": 86, "mostly": "C–H stretch of CH₃ on N"}, {"per_cm": 1504, "gain": 18, "mostly": "antisymmetric deformation of CH₃ on N"}, {"per_cm": 1459, "gain": 5.7, "mostly": "antisymmetric deformation of CH₃ on N"}, {"per_cm": 1283, "gain": 27, "mostly": "rock of CH₃ on N"}, {"per_cm": 1243, "gain": 1.7, "mostly": "rock of CH₃ on N"}, {"per_cm": 1195, "gain": 1.7, "mostly": "rock of CH₃ on N"}, {"per_cm": 1155, "gain": 2.5, "mostly": "rock of CH₃ on N"}, {"per_cm": 1001, "gain": 51, "mostly": "symmetric N–C stretch of CH₃ on N"}]}, "notes": ["No bands were calculated before the step, where the reacting site has only bare atoms."], "notes_on_the_results": {"doubts": ["In the step, several of the slab's own bonds changed too. The equation doesn't show that."]}, "run_times": ["r²SCAN+rVV10 relaxation in VASP, after a rough warm-up in PBEsol (167 atoms): 1,225 s on 32 vCPUs (Intel Xeon).", "r²SCAN+rVV10 force constants and dipole derivatives by finite differences in VASP, after a rough warm-up in PBEsol, 10 runs (167 atoms): 1,225 to 7,045 s each on 32 vCPUs (AMD EPYC).", "rev-vdW-DF2 relaxation in VASP, after a rough warm-up in PBEsol (167 atoms): 2,279 s on 16 vCPUs (AMD EPYC).", "rev-vdW-DF2 force constants and dipole derivatives by finite differences in VASP, after a rough warm-up in PBEsol, 5 runs (167 atoms): 4,609 to 11,073 s each on 16 vCPUs (AMD EPYC, Intel Xeon).", "PBEsol relaxation in VASP, after a rough warm-up in PBEsol (167 atoms): 958 s on 16 vCPUs (Intel Xeon).", "PBEsol force constants and dipole derivatives by finite differences in VASP, after a rough warm-up in PBEsol, 5 runs (167 atoms): 3,418 to 4,216 s each on 16 vCPUs (AMD EPYC).", "PBEsol Born charges by perturbation theory in VASP, after a rough warm-up in PBEsol (167 atoms): 6,083 s on 16 vCPUs (AMD EPYC)."]}